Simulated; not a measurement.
{"formula": "RbMgVI6", "space_group": "C2", "property": "band gap", "method": {"name": "HSE06, without phonons or spin–orbit coupling, but for the values that name the coupling", "program": "dft", "known_error": "In our tests on 44 magnetic insulators of 3d metals, HSE06 missed the measured gap, mostly an edge of absorption, by 0.7 eV on average, and was usually too wide."}, "notes": ["The least direct gap is taken within one spin.", "HSE06 can hold up moments and open a false gap in a compound that is really a metal, as many with one d electron or a mixed valence are.", "That is with the moments along c, and is only an estimate, since a magnet's band edges may be other states in the two methods.", "Coordinates of k are in the reciprocal axes of the conventional cell.", "The remaining notes are on the crystal's structure and ground state.", "r²SCAN+U+rVV10 can choose the wrong magnetic order, or give one to a crystal that really has none.", "With a U, an order of the d orbitals can distort a crystal far more than it really does."], "caution": "The crystal's structure or ground state is in some doubt; see the notes after the results.", "values": {"band_gap_eV": 1.89, "gap_type": "indirect", "valence_top_at": "Γ", "conduction_bottom_at": "zone-boundary point k = (0, 1, 0)", "least_direct_gap_eV": 1.95, "least_direct_gap_at": "zone-boundary point k = (0, 1, 0)", "band_gap_with_spin_orbit_eV": 1.66, "sizes_of_the_largest_moments_within_atomic_spheres_μB": {"V": 1.98}}, "structure": {"cell": {"a": 7.356, "b": 12.712, "c": 7.927, "beta": 90.54}, "sites": [["Rb", "2a", 0, 0, 0], ["Mg", "2b", 0, 0.3322, 0.5], ["V", "2b", 0, 0.6685, 0.5], ["I", "4c", 0.1278, 0.5051, 0.7069], ["I", "4c", 0.1759, 0.8118, 0.7059], ["I", "4c", 0.1924, 0.1803, 0.7055]], "relaxed_in": "r²SCAN+U+rVV10 (U = 1 eV on V)", "starting_structure": "a calculated one from the Alexandria database"}, "ground_state": {"method": "r²SCAN+U+rVV10", "program": "dft", "energy_above_hull_meV_per_atom": 56, "band_gap_eV": 1.0, "band_gap_with_spin_orbit_eV": 0.77, "magnetic_order": "ferromagnetic", "kind_of_order_is_decided_in_this_method": false}, "notes_on_the_results": {"notes": ["Both edges belong to the majority spin.", "The gap with spin–orbit coupling is HSE06's, less the 0.23 eV that the coupling takes from the gap in r²SCAN+U+rVV10 on this structure.", "The remaining notes are on the crystal's structure and ground state.", "The crystal's relaxation began in space group P312 with 9 atoms in the primitive cell, and didn't keep that symmetry.", "The magnetic order is undecided, since the lowest states are too close to rank with confidence. The spins lie 7.3 Å or more apart and hardly couple, so they would be paramagnetic at all but the lowest temperatures."]}, "run_times": {"this_property": ["HSE06 single point with band energies (9 atoms, 3×3×3 k-mesh, bands at 7 k-points, spin-polarised): 1.7 min on 16 vCPUs (Intel Xeon)."]}}